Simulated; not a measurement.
{"formula": "YNbPt2Sn2", "space_group": "Pmn2_1", "property": "infrared spectrum", "method": {"name": "r²SCAN, from the harmonic vibrations at Γ and the Born charges", "program": "dft", "known_error": "In our tests of r²SCAN on 200 measured infrared and Raman lines of 41 crystals, half of the frequencies were within 1.6% and nine in ten within 7%, soft ones worst, but no intensity was compared with a measurement."}, "notes": ["By symmetry, the optical modes are 6A2, seen in Raman spectra alone; and 11A1 + 5B1 + 11B2, seen in both Raman and infrared spectra.", "The lines are at their harmonic, transverse frequencies. Stability away from Γ wasn't calculated. Intensities are areas, averaged over directions and for a mole of the formula as it's written. A relative one has the largest as 100, and is null where symmetry forbids the line. Brackets give the direction of the field that is absorbed. Only the main shares of the kinetic energy are given.", "The values leave out spin–orbit coupling.", "The remaining notes are on the crystal's structure and ground state.", "In an intermetallic compound, boride, carbide or silicide of a transition metal, the gap in r²SCAN can be too wide as well as too narrow."], "caution": "Some of these results are doubtful; see the notes after them.", "values": {"infrared_active_lines": 27, "strongest_line_cm-1": 167, "its_intensity_km_per_mol": 147, "total_intensity_km_per_mol": 914, "highest_polar_longitudinal_frequency_cm-1": 235, "lines": [{"frequency_cm-1": 72, "symmetry": "A2", "relative_intensity": null, "raman_active": true, "kinetic_energy": "Pt 68%, Sn 24%"}, {"frequency_cm-1": 73, "symmetry": "B2 (∥ b)", "relative_intensity": 10, "raman_active": true, "kinetic_energy": "Pt 46%, Sn 33%, Y 18%"}, {"frequency_cm-1": 76, "symmetry": "B1 (∥ a)", "relative_intensity": 1, "raman_active": true, "kinetic_energy": "Pt 69%, Sn 20%"}, {"frequency_cm-1": 83, "symmetry": "A1 (∥ c)", "relative_intensity": 4, "raman_active": true, "kinetic_energy": "Pt 52%, Sn 33%"}, {"frequency_cm-1": 98, "symmetry": "A1 (∥ c)", "relative_intensity": 0, "raman_active": true, "kinetic_energy": "Pt 89%"}, {"frequency_cm-1": 99, "symmetry": "A2", "relative_intensity": null, "raman_active": true, "kinetic_energy": "Pt 75%, Sn 21%"}, {"frequency_cm-1": 99, "symmetry": "A1 (∥ c)", "relative_intensity": 1, "raman_active": true, "kinetic_energy": "Sn 51%, Pt 40%"}, {"frequency_cm-1": 105, "symmetry": "B2 (∥ b)", "relative_intensity": 0, "raman_active": true, "kinetic_energy": "Sn 45%, Pt 44%"}, {"frequency_cm-1": 119, "symmetry": "B2 (∥ b)", "relative_intensity": 0, "raman_active": true, "kinetic_energy": "Pt 47%, Sn 43%"}, {"frequency_cm-1": 120, "symmetry": "B2 (∥ b)", "relative_intensity": 3, "raman_active": true, "kinetic_energy": "Pt 52%, Sn 33%"}, {"frequency_cm-1": 129, "symmetry": "A1 (∥ c)", "relative_intensity": 0, "raman_active": true, "kinetic_energy": "Sn 58%, Pt 32%"}, {"frequency_cm-1": 129, "symmetry": "A2", "relative_intensity": null, "raman_active": true, "kinetic_energy": "Sn 48%, Y 23%, Pt 16%"}, {"frequency_cm-1": 135, "symmetry": "A1 (∥ c)", "relative_intensity": 8, "raman_active": true, "kinetic_energy": "Pt 38%, Sn 29%, Y 26%"}, {"frequency_cm-1": 143, "symmetry": "B2 (∥ b)", "relative_intensity": 9, "raman_active": true, "kinetic_energy": "Pt 61%, Sn 30%"}, {"frequency_cm-1": 147, "symmetry": "B1 (∥ a)", "relative_intensity": 4, "raman_active": true, "kinetic_energy": "Sn 64%, Nb 20%"}, {"frequency_cm-1": 153, "symmetry": "A1 (∥ c)", "relative_intensity": 40, "raman_active": true, "kinetic_energy": "Sn 68%, Pt 30%"}, {"frequency_cm-1": 153, "symmetry": "A2", "relative_intensity": null, "raman_active": true, "kinetic_energy": "Sn 65%, Nb 19%"}, {"frequency_cm-1": 154, "symmetry": "B2 (∥ b)", "relative_intensity": 48, "raman_active": true, "kinetic_energy": "Sn 53%, Pt 35%"}, {"frequency_cm-1": 167, "symmetry": "B1 (∥ a)", "relative_intensity": 100, "raman_active": true, "kinetic_energy": "Sn 58%, Pt 36%"}, {"frequency_cm-1": 169, "symmetry": "B2 (∥ b)", "relative_intensity": 56, "raman_active": true, "kinetic_energy": "Sn 42%, Pt 38%, Y 15%"}, {"frequency_cm-1": 173, "symmetry": "A1 (∥ c)", "relative_intensity": 28, "raman_active": true, "kinetic_energy": "Sn 63%, Pt 28%"}, {"frequency_cm-1": 176, "symmetry": "B1 (∥ a)", "relative_intensity": 74, "raman_active": true, "kinetic_energy": "Nb 58%, Pt 24%, Sn 17%"}, {"frequency_cm-1": 185, "symmetry": "A1 (∥ c)", "relative_intensity": 97, "raman_active": true, "kinetic_energy": "Nb 68%, Pt 18%"}, {"frequency_cm-1": 185, "symmetry": "B2 (∥ b)", "relative_intensity": 30, "raman_active": true, "kinetic_energy": "Y 62%, Sn 27%"}, {"frequency_cm-1": 186, "symmetry": "A2", "relative_intensity": null, "raman_active": true, "kinetic_energy": "Nb 40%, Pt 25%, Y 20%"}, {"frequency_cm-1": 192, "symmetry": "B1 (∥ a)", "relative_intensity": 41, "raman_active": true, "kinetic_energy": "Y 73%, Pt 16%"}, {"frequency_cm-1": 199, "symmetry": "A1 (∥ c)", "relative_intensity": 19, "raman_active": true, "kinetic_energy": "Y 71%, Sn 17%"}, {"frequency_cm-1": 204, "symmetry": "A1 (∥ c)", "relative_intensity": 3, "raman_active": true, "kinetic_energy": "Y 44%, Sn 36%"}, {"frequency_cm-1": 208, "symmetry": "A2", "relative_intensity": null, "raman_active": true, "kinetic_energy": "Y 40%, Sn 28%, Nb 23%"}, {"frequency_cm-1": 210, "symmetry": "B2 (∥ b)", "relative_intensity": 11, "raman_active": true, "kinetic_energy": "Nb 55%, Sn 29%"}, {"frequency_cm-1": 212, "symmetry": "B2 (∥ b)", "relative_intensity": 16, "raman_active": true, "kinetic_energy": "Y 45%, Nb 26%, Sn 22%"}, {"frequency_cm-1": 231, "symmetry": "B2 (∥ b)", "relative_intensity": 12, "raman_active": true, "kinetic_energy": "Nb 59%, Y 20%"}, {"frequency_cm-1": 234, "symmetry": "A1 (∥ c)", "relative_intensity": 5, "raman_active": true, "kinetic_energy": "Nb 77%"}]}, "structure": {"cell": {"a": 4.521, "b": 9.077, "c": 6.426}, "sites": [["Y", "2a", 0, 0.1232, 0], ["Nb", "2a", 0, 0.6225, 0.0083], ["Pt", "2a", 0, 0.3892, 0.2689], ["Pt", "2a", 0, 0.8545, 0.2358], ["Sn", "2a", 0, 0.1292, 0.4931], ["Sn", "2a", 0, 0.6243, 0.5191]], "relaxed_in": "r²SCAN", "starting_structure": "a calculated one from the Open Quantum Materials Database"}, "ground_state": {"method": "r²SCAN", "program": "dft", "energy_above_hull_meV_per_atom": 0, "magnetic_order": "none"}, "notes_on_the_results": {"notes": ["The second strongest line, at 185 cm⁻¹, is 97% as strong as the strongest, so a small error could make them change places.", "The Born charges, as means over directions and each element's atoms, are 2.39 for Y, 2.35 for Nb, −3.78 for Pt and 1.41 for Sn. A line's dipole needn't follow from the mean Born charges, since their principal values run from 1.61 to 2.94 for Nb, from −4.69 to −3.04 for Pt and from 1.11 to 1.95 for Sn."]}, "run_times": {"this_property": ["r²SCAN DFPT Γ-point phonons, permittivity and Born charges with their ground state (12 atoms, 96 k-points, further k-points of its own for the field's response): 3.5 min on 16 vCPUs (Intel Xeon)."]}}